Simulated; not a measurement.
{"formula": "CoIr6Zn", "space_group": "C2/m", "property": "electric field gradients and quadrupole couplings", "method": {"name": "r²SCAN", "program": "dft", "known_error": "These runs use the DFT code's usual PAW data, as the ground state did."}, "notes": ["The gradients are for atoms at rest. Vzz is the tensor's principal value of largest size. A coupling is the size of eQVzz/h, for the isotope's tabulated quadrupole moment Q (Stone, IAEA, INDC(NDS)-0833, 2021). A site's number counts its element's sites in the structure's order.", "Spin–orbit coupling is left out, which can move the gradients at and beside Ir. In our tests it moved some heavy elements' by next to nothing, and Bi's in Bi₂Se₃ by over half.", "The gradients are those of the magnetic state, whose order, uneven filling of the orbitals or slight distortion can give a site a gradient or an asymmetry that the structure's symmetry forbids. Where it makes a site's atoms differ, the largest is given. An NQR line leaves out the hyperfine field of that order, which would split it.", "The remaining notes are on the crystal's structure and ground state.", "r²SCAN puts the magnetic metals Cr, Fe and Co too low in energy beside many of their compounds, so one that has been made can seem unstable, most of all where that element is among its competing phases.", "r²SCAN can give a metal moments that are too large, or that the real one lacks, and can choose the wrong order."], "caution": "Some of these results are doubtful; see the notes after them.", "structure": {"cell": {"a": 8.469, "b": 3.81, "c": 7.644, "beta": 116.86}, "sites": [["Co", "2a", 0, 0, 0], ["Ir", "4i", 0.2484, 0, 0.373], ["Ir", "4i", 0.2517, 0, 0.8771], ["Ir", "4i", 0.4996, 0, 0.7551], ["Zn", "2c", 0, 0, 0.5]], "relaxed_in": "r²SCAN", "starting_structure": "a calculated one from the Alexandria database"}, "values": {"sites": {"Co": {"Vzz_1e21_V_per_m2": 5.15, "asymmetry": 0.21, "isotope": "59Co", "quadrupole_coupling_size_MHz": 52.3, "highest_NQR_line_MHz": 11.2}, "Ir1": {"Vzz_1e21_V_per_m2": 7.06, "asymmetry": 0.17, "Vzz_axis": "at 46° to its shortest bond (to Ir)", "isotope": "191Ir", "quadrupole_coupling_size_MHz": 139, "highest_NQR_line_MHz": 70.0}, "Ir2": {"Vzz_1e21_V_per_m2": 4.72, "asymmetry": 0.16, "Vzz_axis": "at 37° to its shortest bond (to Ir)", "isotope": "191Ir", "quadrupole_coupling_size_MHz": 93.2, "highest_NQR_line_MHz": 46.8}, "Ir3": {"Vzz_1e21_V_per_m2": -8.33, "asymmetry": 0.08, "Vzz_axis": "at 46° to its shortest bond (to Ir)", "isotope": "191Ir", "quadrupole_coupling_size_MHz": 164, "highest_NQR_line_MHz": 82.3}, "Zn": {"Vzz_1e21_V_per_m2": -0.2, "asymmetry": 0.32, "isotope": "67Zn", "quadrupole_coupling_size_MHz": 0.598, "highest_NQR_line_MHz": 0.176}}}, "ground_state": {"method": "r²SCAN", "program": "dft", "energy_above_hull_meV_per_atom": 21, "magnetic_order": "antiferromagnetic", "kind_of_order_is_decided_in_this_method": false}, "notes_on_the_results": {"notes": ["By Löwdin's projections in the DFT code, Ir1's d orbitals hold 8.02 electrons, and dxy + dx²−y² − (dxz + dyz)/2 − dz² is −0.06, with z along the axis of Vzz; Ir2's d orbitals hold 7.96 electrons, and dxy + dx²−y² − (dxz + dyz)/2 − dz² is −0.03, with z along the axis of Vzz; Ir3's d orbitals hold 7.94 electrons, and dxy + dx²−y² − (dxz + dyz)/2 − dz² is +0.07, with z along the axis of Vzz. These counts move charge from anions to cations, so they compare only between sites with like neighbours, and to about 0.03 electron. A positive imbalance makes Vzz more positive, but uneven p orbitals, which aren't counted, often outweigh it.", "The gradient at Ir1, Ir2 and Ir3 is less sure than the known error says.", "At Co and Zn, a coarser mesh of k-points may change the gradient by up to a quarter, or by 0.04 × 10²¹ V/m² where it is small.", "The remaining notes are on the crystal's structure and ground state.", "The magnetic order is undecided, since the lowest states are too close to rank with confidence."]}, "run_times": {"this_property": ["r²SCAN single point with electric field gradients (16 atoms, 960 k-points, spin-polarised): 5.4 min on 16 vCPUs (Intel Xeon).", "r²SCAN single point with electric field gradients on a coarser k-mesh as a check (16 atoms, 432 k-points, spin-polarised): 1.7 min on 16 vCPUs (Intel Xeon).", "r²SCAN single point (16 atoms, 480 k-points, spin-polarised): 77 s on 16 vCPUs (AMD EPYC).", "Together these used 2.2 vCPU-hours."]}}